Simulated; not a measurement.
{"formula": "CmBr3", "space_group": "Cmcm", "property": "band gap", "method": {"name": "HSE06, without phonons or spin–orbit coupling, but for the values that name the coupling", "program": "dft", "known_error": "We have no test on such magnets, and in our tests on four magnetic dioxides of actinides HSE06 missed the measured gap by 0.3 eV on average."}, "notes": ["Whether the gap is direct is judged in the zone of the magnetic cell, which is twice as large as the crystal's primitive cell and folds its bands.", "That is with the moments along c, and is only an estimate, since a magnet's band edges may be other states in the two methods.", "The remaining notes are on the crystal's structure and ground state.", "Nearly all the compounds of Cm from which the hull is built are copies of like elements' compounds, so a missing competing phase is likelier than usual.", "r²SCAN+rVV10 can choose the wrong magnetic order, or give one to a crystal that really has none."], "values": {"band_gap_eV": 3.9, "gap_type": "indirect", "least_direct_gap_eV": 4.12, "band_gap_with_spin_orbit_eV": 3.62}, "structure": {"cell": {"a": 4.046, "b": 12.669, "c": 9.12}, "sites": [["Cm", "4c", 0, 0.2431, 0.25], ["Br", "4c", 0, 0.5816, 0.25], ["Br", "8f", 0, 0.1452, 0.5653]], "relaxed_in": "r²SCAN+rVV10", "starting_structure": "a guess, made by putting other elements into another crystal's structure, with its cell estimated from like compounds, by learned potentials and a fit to DFT's volumes"}, "ground_state": {"method": "r²SCAN+rVV10", "program": "dft", "energy_above_hull_meV_per_atom": 0, "band_gap_eV": 2.85, "band_gap_with_spin_orbit_eV": 2.58, "magnetic_order": "antiferromagnetic"}, "notes_on_the_results": {"notes": ["The gap with spin–orbit coupling is HSE06's, less the 0.28 eV that the coupling takes from the gap in r²SCAN+rVV10 on this structure."]}, "run_times": {"this_property": ["HSE06 single point with band energies (16 atoms, 20 k-points, bands at 6 k-points, spin-polarised): 11 min on 16 vCPUs (Intel Xeon)."]}}